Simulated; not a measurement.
{"formula": "Zr12AgIn3", "space_group": "P4/mmm", "property": "Bader charges", "method": {"name": "r²SCAN, with Bader's analysis of the density", "program": "our DFT code", "known_error": "In our tests on over 100 crystals, our DFT code's and VASP's mean charges of an element differed by 0.01 e in the median, and by about 0.3 e at most, in perchlorates, where our DFT code's match a calculation with all the electrons."}, "notes": ["Sites are numbered by element in the order of the structure's list, and are given only where an element's atoms differ by 0.05 e or more.", "A Bader charge is not an oxidation state: in a salt it's usually smaller, and in an alloy it also counts how the atoms share the space.", "Our own script averages the atoms' charges, and gives any maximum of the density on a bond between two like atoms of a non-metal or metalloid to those atoms.", "Electrons between the atoms, as in an electride, count as an atom's unless the density has a maximum there."], "values": {"mean_charges_e": {"Zr": 0.52, "Ag": -1.72, "In": -1.5}, "charges_of_unlike_sites_e": {"Zr1": 0.52, "Zr2": 0.5, "Zr3": 0.52, "Zr4": 0.56, "Zr5": 0.49}, "mean_basin_volumes_Å3": {"Zr": 20.0, "Ag": 26.8, "In": 28.5}}, "structure": {"cell": {"a": 4.45, "c": 17.794}, "sites": [["Zr", "1a", 0, 0, 0], ["Zr", "1b", 0, 0, 0.5], ["Zr", "2g", 0, 0, 0.2476], ["Zr", "4i", 0, 0.5, 0.1225], ["Zr", "4i", 0, 0.5, 0.3744], ["Ag", "1c", 0.5, 0.5, 0], ["In", "1d", 0.5, 0.5, 0.5], ["In", "2h", 0.5, 0.5, 0.2474]], "relaxed_in": "r²SCAN", "starting_structure": "a calculated one from the Alexandria database"}, "ground_state": {"method": "r²SCAN", "program": "our DFT code", "energy_above_hull_meV_per_atom": 30, "magnetic_order": "none"}, "run_times": {"this_property": ["Our DFT code, r²SCAN single point with Bader charges (16 atoms, 676 k-points): 34 s on 16 vCPUs (Intel Xeon)."]}}